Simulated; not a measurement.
{"formula": "CeCuPb", "space_group": "P6_3/mmc", "property": "altermagnetism and spin splitting", "method": {"name": "r²SCAN", "program": "dft", "known_error": "Its classing of a given order agreed with a second analysis for all 137 antiferromagnets in our tests, so it is as sure as the calculated order and structure."}, "notes": ["These values belong to the calculated collinear order, which may well not be the real one, and another order would have others.", "The values leave out spin–orbit coupling.", "The remaining notes are on the crystal's structure and ground state.", "r²SCAN leaves the 4f electron of trivalent Ce at the Fermi level, which can make an insulator a metal. A partly filled 4f shell has several states in r²SCAN, and a calculation can end in one that is up to 0.1 eV per atom above the lowest.", "r²SCAN can give a metal moments that are too large, or that the real one lacks, and can choose the wrong order."], "caution": "The crystal's structure or ground state is in some doubt; see the notes after the results.", "structure": {"cell": {"a": 4.617, "c": 8.194}, "sites": [["Ce", "2a", 0, 0, 0], ["Cu", "2c", "1/3", "2/3", 0.25], ["Pb", "2d", "1/3", "2/3", 0.75]], "relaxed_in": "r²SCAN", "starting_structure": "a calculated one from the Open Quantum Materials Database"}, "values": {"is_altermagnet": false, "largest_spin_moment_within_a_sphere_μB": 1.07, "best_other_order_less_best_altermagnet_meV_per_magnetic_atom": -5.9}, "ground_state": {"method": "r²SCAN", "program": "dft", "energy_above_hull_meV_per_atom": 45, "magnetic_order": "antiferromagnetic", "kind_of_order_is_decided_in_this_method": false}, "notes_on_the_results": {"notes": ["In the calculated order, spins are parallel out to 4.10 Å, and opposed in 2/3 of the Ce–Ce pairs at 4.62 Å and in 2/3 at 6.17 Å. The real crystal's pattern can be another.", "It isn't an altermagnet, since a translation takes one spin's atoms to the other's, which makes the two spins' bands the same at every k-point. Of the orders that were searched, the best altermagnet lies 5.9 meV per Ce higher. That compares the best order of each sort on the structure and k-points of the search's rougher runs, and so leaves out what each gains by relaxing.", "The remaining notes are on the crystal's structure and ground state.", "The crystal lies 45 meV per atom above another structure of this formula, one from OQMD in space group F-43m.", "The magnetic order is undecided, since the lowest states are too close to rank with confidence.", "Spin–orbit coupling takes the ground state's density of states at the Fermi level from 0.13 to 0.15 per eV per atom."]}}